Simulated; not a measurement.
{"formula": "ZnPt(CN)6", "space_group": "Fm-3m", "property": "Bader charges", "method": {"name": "r²SCAN, with Bader's analysis of the density", "program": "our DFT code", "known_error": "In our tests on over 100 crystals, our DFT code's and VASP's mean charges of an element differed by 0.01 e in the median, and by about 0.3 e at most, in perchlorates, where our DFT code's match a calculation with all the electrons."}, "notes": ["A Bader charge is not an oxidation state: in a salt it's usually smaller, and in an alloy it also counts how the atoms share the space.", "Our own script averages the atoms' charges, and gives any maximum of the density on a bond between two like atoms of a non-metal or metalloid to those atoms.", "The values leave out spin–orbit coupling.", "The remaining notes are on the crystal's structure and ground state.", "The gap in r²SCAN is typically 20 to 30% too narrow, by our tests."], "structure": {"cell": {"a": 10.569}, "sites": [["Zn", "4a", 0, 0, 0], ["Pt", "4b", 0.5, 0.5, 0.5], ["C", "24e", 0.3099, 0, 0], ["N", "24e", 0.201, 0, 0]], "relaxed_in": "r²SCAN", "starting_structure": "a calculated one from the Materials Cloud three-dimensional crystals database, as copied in the data set Massive Atomic Diversity"}, "values": {"mean_charges_e": {"Zn": 1.46, "Pt": 1.08, "C": 0.95, "N": -1.37}, "mean_basin_volumes_Å3": {"Zn": 8.8, "Pt": 14.4, "C": 11.0, "N": 20.2}}, "ground_state": {"method": "r²SCAN", "program": "our DFT code", "energy_above_hull_meV_per_atom": 391, "magnetic_order": "none"}, "notes_on_the_results": {"notes": ["The basins leave out 29% of the cell, where the density is under 0.001 electrons per bohr³."]}, "run_times": {"this_property": ["Our DFT code, r²SCAN single point with Bader charges (14 atoms, 5×5×5 k-mesh): 16 s on 4 vCPUs (AMD EPYC)."]}}